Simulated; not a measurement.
{"property": "adsorption energy beyond DFT", "adsorbate": "InMe3", "adsorbate_name": "trimethylindium", "adsorbate_formula": "C3H9In", "surface": "bare anatase TiO₂(101)", "series": ["Adsorption of the compounds MMe3 on bare anatase TiO₂(101), changing the central atom M", "Adsorption of InMe3 on bare oxides, changing the oxide", "Adsorption of InMe3 on bare TiO₂ and SrTiO₃, changing the form and face"], "definition": "The energy of the slab with one adsorbate, less those of the relaxed clean slab and the free adsorbate, so that a negative one means binding. It has no zero-point, thermal or spin–orbit term.", "slab": "The slab was cut from the bulk crystal, with 4 corrugated layers, of which the lowest is held. Its back is bare and relaxed. Its cell has 96 O and 48 Ti, and one adsorbate on one side, which is 0.86 per nm².", "structures": "A value beyond DFT is from single points on r²SCAN+rVV10's lattice and structures, and not at its own minimum. The structure with the adsorbate is the lowest found in which it stays whole, from poses that learned potentials proposed. Its In is bonded to 1 O of the surface.", "methods": {"RPA": "Exact exchange and the RPA's correlation on PBEsol's orbitals, with PAW, cutoffs of 570 eV for the orbitals and 200 eV for the response, and the DFT code's own corrections for that cutoff and for the mesh. It takes the whole slab, without spin, in a cell 28 Å high, with the Γ point, and the free adsorbate in a box. rSE adds renormalised single excitations.", "the functionals": "Plane-wave PAW DFT, with a dipole correction and Gaussian smearing of 0.01 eV, extrapolated to none. r²SCAN+rVV10 relaxed the slabs at a cutoff of 570 eV with the Γ point. rev-vdW-DF2, RPBE-D3, HSE06-D3 and ωB97M-V are self-consistent single points on those structures, at 510 eV (570 for ωB97M-V). D3 is the dftd3 library's, with zero damping for RPBE and Becke–Johnson damping for HSE06. The free adsorbate is in a box, at Γ, relaxed from a conformer that the learned potential OrbMol chose. The DFT code's cutoffs are the middle of a smooth edge, and its single points have its search for lower electronic states. The slab's runs have no spin, and that with the adsorbate was tested for a magnetic state. Another of this case's structures may have a partly filled band, so this one and the clean slab also had single points with a Γ-centred 3×3 mesh. Those move its energy in r²SCAN+rVV10 only by 0.01 eV (1% of the first value), and the first mesh's values are kept. The lowest few structures were ranked again on the denser mesh, which gives the other relaxed structures' energies."}, "known_errors": {"beyond DFT": "This sort of face and adsorbate is unchecked against measurements. Against 13 measured energies of small molecules on bare TiO₂, RPA+rSE erred by 0.23 eV (29%) on average, nearly all by binding too strongly, which missed our marks; RPA erred by 0.06 eV (8%) on average, which met our marks; r²SCAN+rVV10 erred by 0.14 eV (18%) in the same cases. rSE can overshoot in bonds to a metal with an empty d shell. In 76 adsorptions on covalent faces, mostly weak ones (with a median of 0.4 eV), correcting a cluster to CCSD(T) moved RPA+rSE by 0.03 eV (6%) on average, and the RPA alone lay 0.09 eV (17%) from the result. In tests of convergence alone, a finer mesh or a higher response cutoff moved the RPA by 0.01 eV (1%) on average.", "the functionals": "Against 25 measured energies of small molecules on bare MgO, TiO₂ and ZnO, r²SCAN+rVV10 passed our check. It missed them by 0.12 eV on average (20% of their mean), always binding too strongly, and changes between like cases by 0.08 eV (23%). The other methods' errors in the energies were 9% in rev-vdW-DF2, 17% in RPBE-D3, 24% in HSE06-D3 and 19% in ωB97M-V. None of those adsorbates had In, so this case counts as unchecked. In 76 adsorptions of molecules on silicon and, less often, its oxide and nitride, mostly weak ones, the mean differences from our values corrected to CCSD(T) were 8% (0.05 eV) for r²SCAN+rVV10, 10% for rev-vdW-DF2, 12% for ωB97M-V, 15% for RPBE-D3 and 17% for HSE06-D3. In 70 random cases, two searches that were at least as thorough as this one differed by over 0.05 eV in five (by up to 1.2 eV, or about 50%), and in a sixth only one of them found a minimum with the molecule whole. So a lower structure is missed in a few per cent or more. In 25 cases, 1.3 to 2 times the area moved the energy by 0.02 eV on average (1%), and 0.19 at most. In 27 cases on nine crystalline faces, a slab half as thick again moved it by 0.01 eV on average (1%) and 0.08 at most, but on rutile TiO₂(110) the thickness moved it by up to 0.3 eV (12%)."}, "adsorption_energy_eV": {"RPA+rSE": -1.4, "RPA": -0.91, "r²SCAN+rVV10": -1.2, "rev-vdW-DF2": -0.89, "RPBE-D3": -1.02, "HSE06-D3": -1.28, "ωB97M-V": -1.18}, "agreement": "All the methods agree on the sign.", "parts_of_RPA+rSE_eV": {"without_correlation": 0.42, "RPA_correlation": -1.33, "single_excitations": -0.49}, "structure": {"about": "In Å, from the slab's nearest atom, with z along the outward normal.", "cell_ang": [[11.325, 0.0, 0.0], [0.0, 10.247, 0.0], [0.0, 0.0, 34.0]], "adsorbate": ["In 0.00 0.92 2.16", "C -0.02 -1.05 3.06", "H -0.03 -1.00 4.15", "H 0.86 -1.60 2.75", "H -0.91 -1.59 2.73", "C -1.76 2.19 1.86", "H -2.45 2.28 2.71", "H -2.34 1.73 1.05", "H -1.41 3.20 1.63", "C 1.77 2.18 1.87", "H 2.44 2.27 2.72", "H 2.35 1.72 1.07", "H 1.43 3.19 1.63"], "nearest_atoms_of_the_slab": ["O 0.00 0.00 0.00", "Ti -1.90 3.47 -0.77", "Ti 1.91 3.47 -0.77", "O 3.77 -0.03 -0.01", "O -3.76 -0.03 -0.01", "O -1.88 5.11 0.05", "O 1.88 5.11 0.05", "O -1.89 1.54 -1.45", "O -3.79 2.97 -0.66", "O 1.89 1.54 -1.45", "O 3.79 2.97 -0.66", "O 0.00 2.97 -0.66", "Ti -3.78 1.14 -1.44", "Ti 3.78 1.14 -1.44", "Ti 0.00 1.18 -1.48", "O -1.88 -2.13 -0.63", "O 1.89 -2.13 -0.63", "Ti 0.00 -1.64 -0.87"]}, "run_times": ["the RPA on PBEsol's orbitals, in the DFT code, 2 runs (144 to 157 atoms): 79 to 87 s each on one H200.", "the RPA on PBEsol's orbitals, for the free adsorbate, in the DFT code (13 atoms): 40 s on one H200."]}